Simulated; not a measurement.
{"formula": "Dy3Au3Sb4", "space_group": "I-43d", "property": "relaxed structure and formation energy", "method": {"name": "r²SCAN", "program": "our DFT code", "known_error": "On compounds of trivalent lanthanides with 4f in the core in our tests, it missed measured volumes by 1.5% and five formation enthalpies by 0.1 eV per atom on average. Its competing phases and elements may have used one too. Put on one zero, their energies agreed within 0.13 meV per atom in nine of ten, but about one magnetic run in fifty ended in another state."}, "notes": ["A learned potential took the relaxation's first steps, and DFT finished it. No distortion of lower symmetry was looked for, except any that an order of spins or orbitals brings, so the crystal may be unstable against one.", "The values with spin–orbit coupling rest on a further run, with no atom moved. All the others leave it out.", "The hull is built from a list of measured and predicted phases of these elements, in the same method. Most of those were relaxed by a learned potential and then loosely by DFT, which in a few left the potential's cell as it was.", "Our list of phases has no other structure of this formula, so none was compared.", "Dy is calculated as trivalent, with its 4f electrons held in the core, so their moment and levels are left out. Its PAW file is pslibrary's, regenerated with an added f projector that was set by agreement with VASP.", "Holding 4f in the core leaves false steps in formation energy from one lanthanide to the next. The energy above the hull mostly cancels these steps. A frozen 4f shell overstates the lanthanides' contraction. In our r²SCAN tests against measured cells, insulators' volumes were typically 2% too large with Pr or Nd and 1 to 2% too small with Dy to Tm, against 0.5% too large with Y, La or Lu.", "Its values with spin–orbit coupling are our DFT code's without it, plus the changes that VASP finds in r²SCAN, since our DFT code can't add it with our PAW files that hold 4f electrons in the core."], "caution": "Some of these results are doubtful; see the notes after them.", "values": {"formation_energy_eV_per_atom": -0.939, "energy_above_hull_meV_per_atom": 0, "band_gap_eV": 0.78, "gap_is_direct": false, "least_direct_gap_eV": 0.92, "density_g_per_cm3": 10.79, "volume_Å3_per_atom": 24.1, "magnetic_order_without_4f_moments": "none", "formation_energy_with_spin_orbit_eV_per_atom": -0.935, "band_gap_with_spin_orbit_eV": 0.69, "least_direct_gap_with_spin_orbit_eV": 0.79, "dimensions_of_bonding": 3, "is_polar": false, "nearest_neighbours_Å": {"Au–Sb": 2.78, "Dy–Au": 3.02}, "neighbours": {"Dy": "4 Au at 3.02 Å and 8 Sb (4 at 3.38 and 4 at 3.46 Å)", "Au": "4 Sb at 2.78 Å and 4 Dy at 3.02 Å", "Sb": "3 Au at 2.78 Å and 6 Dy (3 at 3.38 and 3 at 3.46 Å)"}, "shortest_distances_of_other_pairs_Å": {"Sb–Sb": 3.65}, "lowest_mixture_of_other_formulas": [{"formula": "DyAuSb", "space_group": "P6_3/mmc", "share_of_atoms": 0.9, "formation_energy_eV_per_atom": -0.99, "structure_is_by_analogy": true}, {"formula": "Sb", "share_of_atoms": 0.1}], "energy_above_that_mixture_meV_per_atom": -48}, "structure": {"cell": {"a": 9.878}, "sites": [["Dy", "12a", 0.375, 0, 0.25], ["Au", "12b", 0.875, 0, 0.25], ["Sb", "16c", 0.0874, 0.0874, 0.0874]], "relaxed_in": "r²SCAN", "before_relaxation": {"source": "a calculated one from the Materials Project", "space_group": "I-43d", "cell": {"a": 9.88}, "sites": [["Dy", "12a", 0.375, 0, 0.25], ["Au", "12b", 0.875, 0, 0.25], ["Sb", "16c", 0.0873, 0.0873, 0.0873]]}}, "notes_on_the_results": {"notes": ["The formation energy is relative to hcp Dy (taken without spin, though weak 5d moments would lower it by about 20 meV per atom), fcc Au and rhombohedral Sb.", "The relaxed crystal is itself among the listed phases, one from the Materials Project, and the Materials Project or the COD lists a sample in its space group.", "No moments survive from a start with parallel spins.", "The band gap is indirect, from a point near k = (0.29, 0.29, 0) to Γ. At their nearest, the two edges' k-points lie 0.26 Å⁻¹ apart. The least direct gap lies at Γ. Here k is in the reciprocal axes of the conventional cell.", "In VASP's r²SCAN, the gap with spin–orbit coupling is 0.68 eV, against 0.77 eV without it.", "Without spin–orbit coupling, a narrow gap in r²SCAN of a compound of Sb, Te, Hg or Tl can be too wide as well as too narrow."]}, "run_times": {"relaxation_and_ground_state": ["The learned potential PET-OMat, first guess at the structure, which DFT may not use (20 atoms): 9 s on 4 vCPUs (Intel Xeon).", "Our DFT code, r²SCAN single point, 3 runs (20 atoms): from 27 s (3×3×3 k-mesh, spin-polarised) to 55 s (128 k-points) on 4 vCPUs (AMD EPYC), summing to 2.0 min.", "Our DFT code, r²SCAN relaxation (20 atoms, 4×4×4 k-mesh, 4 steps): 16 s on 16 vCPUs (AMD EPYC).", "Our DFT code, r²SCAN single point with band energies (20 atoms, 4×4×4 k-mesh, bands at 33 k-points): 31 s on 16 vCPUs (AMD EPYC).", "Our DFT code, r²SCAN single point with band energies (20 atoms, 4×4×4 k-mesh, bands at 11 k-points): 39 s on 4 vCPUs (AMD EPYC)."]}}